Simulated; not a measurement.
{"formula": "Sr2MgMoO6", "space_group": "C2/m", "property": "Bader charges", "method": {"name": "r²SCAN, with Bader's analysis of the density", "program": "our DFT code", "known_error": "In our tests on over 100 crystals, our DFT code's and VASP's mean charges of an element differed by 0.01 e in the median, and by about 0.3 e at most, in perchlorates, where our DFT code's match a calculation with all the electrons."}, "notes": ["A Bader charge is not an oxidation state: in a salt it's usually smaller, and in an alloy it also counts how the atoms share the space.", "Our own script averages the atoms' charges, and gives any maximum of the density on a bond between two like atoms of a non-metal or metalloid to those atoms.", "The remaining notes are on the crystal's structure and ground state.", "A measured crystal that otherwise matches it is reported with a distortion to a lower symmetry, which the calculated one lacks.", "The gap in r²SCAN is typically 20 to 30% too narrow, by our tests."], "values": {"mean_charges_e": {"Sr": 1.64, "Mg": 1.76, "Mo": 2.87, "O": -1.32}, "mean_basin_volumes_Å3": {"Sr": 15.8, "Mg": 4.4, "Mo": 8.2, "O": 13.2}}, "structure": {"cell": {"a": 9.658, "b": 5.576, "c": 5.609, "beta": 125.44}, "sites": [["Sr", "4i", 0.2502, 0, 0.7479], ["Mg", "2a", 0, 0, 0], ["Mo", "2d", 0, 0.5, 0.5], ["O", "4i", 0.2593, 0, 0.2112], ["O", "8j", 0.025, 0.2582, 0.2849]], "relaxed_in": "r²SCAN", "starting_structure": "a calculated one from the Alexandria database"}, "ground_state": {"method": "r²SCAN", "program": "our DFT code", "energy_above_hull_meV_per_atom": 0, "magnetic_order": "none"}, "run_times": {"this_property": ["Our DFT code, r²SCAN single point with Bader charges (10 atoms, 300 k-points): 19 s on 4 vCPUs (AMD EPYC)."]}}